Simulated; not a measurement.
{"formula": "CsTl2NpBr8", "space_group": "P2/m", "property": "magnetic ground state among collinear orders", "method": {"name": "r²SCAN+rVV10", "program": "dft", "known_error": "On compounds of Ce, Yb and the actinides in our tests, it told rightly whether a magnet has a net moment or is an antiferromagnet in 29 of 41, and gave moments to 30 of 43 that have no magnetic order."}, "notes": ["The moments are spins alone, and a site's is that within a sphere whose radius is about 0.4 of its atom's shortest bond.", "A label such as Br1 counts that element's sites, in the structure's order.", "The values with spin–orbit coupling rest on a further run, with no atom moved and the spins started along c. All the others leave it out. A small change in an actinide's spin doesn't show that the coupling matters little.", "A partly filled 5f shell has several states in r²SCAN, and a calculation can end in one that is up to 0.1 eV per atom above the lowest, with another gap and another ranking of the magnetic orders.", "The moments on neptunium are the spins alone, without the orbital moment, which opposes the spin and is usually as large or larger. The real moments on neptunium, and their order, may be quite different, or they may vanish.", "r²SCAN+rVV10 can give a metal moments that are too large, or that the real one lacks, and can choose the wrong order."], "caution": "Some of these results are doubtful; see the notes after them.", "values": {"magnetic_order": "antiferromagnetic", "kind_of_order_is_decided_in_this_method": false, "net_moment_μB_per_formula_unit": 0.0, "site_moments_μB": {"Tl": [0.09, -0.09], "Np": [2.92, -2.92], "Br1": [0.16, -0.16], "Br2": [0.08, -0.08], "Br3": [0.05, -0.05]}, "with_spin_orbit": {"sizes_of_spin_moments_μB": {"Np": 2.74, "Br": {"from": 0.05, "to": 0.15}}}, "without_it_on_the_same_k_points": {"sizes_of_spin_moments_μB": {"Np": 2.91, "Br": {"from": 0.05, "to": 0.16}}}, "list_of_orders": [{"order": "the ground state's order (spins opposed in all of the Np–Np pairs at 6.38 Å, none at 7.55 Å and none at 10.01 Å)", "energy_meV_per_magnetic_atom": -3.9}, {"order": "parallel spins", "energy_meV_per_magnetic_atom": 0}, {"order": "spins opposed in none of the Np–Np pairs at 6.38 Å, none at 7.55 Å and all at 10.01 Å", "energy_meV_per_magnetic_atom": 8.7}, {"order": "spins opposed in all of the Np–Np pairs at 6.38 Å, all at 7.55 Å and all at 10.01 Å", "energy_meV_per_magnetic_atom": 8.8}]}, "structure": {"cell": {"a": 6.381, "b": 10.011, "c": 7.598, "beta": 115.32}, "sites": [["Cs", "1a", 0, 0, 0], ["Tl", "2l", 0.5, 0.2344, 0.5], ["Np", "1b", 0, 0.5, 0], ["Br", "2m", 0.6226, 0, 0.3099], ["Br", "2n", 0.4681, 0.5, 0.2355], ["Br", "4o", 0.0401, 0.3022, 0.763]], "relaxed_in": "r²SCAN+rVV10", "starting_structure": "a calculated one from the Alexandria database"}, "ground_state": {"method": "r²SCAN+rVV10", "program": "dft", "energy_above_hull_meV_per_atom": 110}, "notes_on_the_results": {"notes": ["By their coarse meshes of k-points, the list's energies can be several meV off.", "The crystal's relaxation moved far from the starting structure.", "The magnetic order is undecided, since the lowest states are too close to rank with confidence. One of them has a net moment of 2.1 μB per formula unit, and the values are for another. Spins are opposed in all of the Np–Np pairs at 6.38 Å and in none at 7.55 Å. The spins form alternating (1 0 −1) layers, 5.8 Å apart. With its spins parallel, the net moment is 2.12 μB per formula unit, which counts the spin outside the spheres too.", "This is the lowest state found from 14 collinear starts. The list's distances and energies, per Np, are from rougher runs with fewer k-points, on the structure relaxed from parallel spins. With the full k-points, and relaxed only where that promised a gain, this state lies 2.2 meV per Np below parallel spins. Relaxing this order promised next to no gain, so its structure is the one to which the parallel start relaxed. The list leaves out further states, from +9.2 up.", "r²SCAN puts the filled 5f levels of neptunium too high and the empty ones too low, which can close a gap. Such salts are usually insulators, so the real crystal may well have a gap."]}}